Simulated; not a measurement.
{"molecule": "InMe2(OAc)", "what": "The cross section and rate for the ionisation of (acetato)dimethylindium by electrons, with its polarisability, in the gas", "formula": "C4H9InO2", "ligands": {"Me": "methyl", "OAc": "acetato"}, "about": "Each species is calculated as one molecule in vacuum, in its lowest form found. Molecules are chosen to fill series, and some have never been made.", "series": ["The ions of MMe2(OAc), in the gas", "The ions of InMe2X, in the gas", "The ions of InMeₙ(OAc), in the gas", "The ions of InMe₃₋ₙ(OAc)ₙ, in the gas"], "method": {"structure": "The lowest form found of the neutral, a singlet, from starts that the learned potential OrbMol-v2 proposed. It was relaxed in ωB97X-D3(BJ), in PySCF.", "cross_section": "The binary-encounter-Bethe (BEB) model of Kim and Rudd (Phys. Rev. A 50, 3954), a formula with no fitted constant, on the binding and kinetic energies of Hartree–Fock orbitals from PySCF 2.15.1. Those are in def2-TZVP. The level with the largest share (100%) of the orbital that ωB97X-D3(BJ)'s ion lacks is moved to ωB97M-V's vertical ionisation energy, as is any that lies above that, and the others keep Hartree–Fock's energies, which are often too deep. The rates depend strongly on those levels, so they're rougher than the peak. It's the total over all the ions that a collision gives, but leaves out excitation followed by autoionisation. Orbitals of like energies are listed together. Atoms beyond Ne have that basis uncontracted, and SBKJC core potentials, after Huo and Kim (Chem. Phys. Lett. 319, 576). Ionisation from those cores is left out.", "on_G₀W₀'s_levels": "The same sum, on ωB97X-D3(BJ)'s orbitals in that basis, with their binding energies from PySCF's G₀W₀ (density-fitted, by analytic continuation), and with no level moved. Each estimates a band of the photoelectron spectrum, without spin–orbit coupling, though beyond about 20 eV a real band often breaks up into satellites. Levels that DFT puts deeper than 40 eV only keep DFT's energies, and are marked so. A level's make-up is Löwdin's, in the free atoms' orbitals.", "dipole_and_polarisability": "ωB97M-V without its VV10 term, in PySCF, with all electrons in x2c-TZVPPall and diffuse functions. The polarisability is the electronic part alone, from the dipole in small static fields."}, "checks_against_measurements": ["On 13 measured peak cross sections of main-group molecules (etchants, CO2 and halides of Si, Ga, Ge and Sn), BEB on Hartree–Fock's levels is off by a mean of 1.54 Å² (20.6%), and it misses the limits that were set beforehand (20% in values, 50% in their differences, and 85% of those with the right sign). Its mean signed error is -9.8%, and its largest is 3.71 Å². Its differences between related molecules are 38% off, and 10 of the 11 that are clearly not zero have the right sign. On those 13, BEB on G₀W₀'s levels is off by 22.7%, and misses the limits too. On 7 more (alcohols, oxides of nitrogen and C2H2), which are too few to judge, the two are off by 12.5% and 20.6%, or 16.1% and 19.5% with a rough value for SiMe4.", "The rates, and the cross sections away from the peak, aren't checked.", "On 240 measured photoelectron bands up to 20 eV, of 50 small closed-shell molecules with no metal (matched in order), G₀W₀ is off by a mean of 0.24 eV (1.6%) and at most 1.0 eV, which passes the limit of 3% that was set beforehand. On 58 measured first bands of closed shells, many with heavy atoms, G₀W₀ is off by a mean of 0.15 eV (1.3%) and at most 0.5 eV, which passes the limit of 3% that was set beforehand. Radicals' aren't checked.", "On 16 measured polarisabilities (of hydrides, halides, three metallocenes and OsO4), ωB97M-V is off by a mean of 0.31 Å³ (3.6%), which passes the limit of 6% that was set beforehand, as do its trends. It had no case like this one, so this counts as unchecked."], "vertical_ionisation_energy_eV": {"ωB97M-V": 9.7, "PBE0-D3(BJ)": 9.45, "r²SCAN-D4": 9.21, "B2GP-PLYP-D3(BJ)": 9.59, "CCSD(T)": 9.71}, "Hartree–Fock_orbitals_[binding_eV,kinetic_eV,electrons]": [[10.2, 31.4, 2, "moved to the ionisation energy"], [11.4, 44.0, 2], [12.4, 63.8, 4], [14.1, 38.4, 2], [14.7, 31.1, 4], [14.8, 26.2, 6], [15.3, 34.0, 2], [17.2, 37.2, 2], [17.9, 56.5, 2], [18.2, 49.2, 2], [20.6, 58.4, 2], [24.6, 38.7, 2], [24.6, 44.4, 2], [27.2, 61.4, 2], [27.6, 119.6, 6], [27.9, 103.5, 4], [35.7, 76.8, 2], [39.0, 66.8, 2], [97.0, 89.6, 6], [144.2, 59.7, 2], [306.3, 436.0, 8], [559.0, 794.4, 4]], "BEB_cross_section_Å²": {"10 eV": 0.0418, "12 eV": 0.38, "15 eV": 1.41, "20 eV": 4.73, "30 eV": 9.88, "50 eV": 14.8, "70 eV": 16.2, "100 eV": 16.2, "200 eV": 13.5, "500 eV": 8.28, "1000 eV": 5.12}, "its_peak": {"eV": 84, "Å²": 16.4}, "BEB_rate_coefficient_for_Maxwellian_electrons_m³_per_s": {"kT = 2 eV": {"value": 2.5e-16, "with_the_methods'_highest_and_lowest_ionisation_energies": [2.5e-16, 3.1e-16]}, "kT = 3 eV": {"value": 2.3e-15, "with_the_methods'_highest_and_lowest_ionisation_energies": [2.3e-15, 2.6e-15]}, "kT = 5 eV": {"value": 1.7e-14, "with_the_methods'_highest_and_lowest_ionisation_energies": [1.7e-14, 1.8e-14]}, "kT = 10 eV": {"value": 9.8e-14, "with_the_methods'_highest_and_lowest_ionisation_energies": [9.8e-14, 1e-13]}}, "on_G₀W₀'s_levels": {"G₀W₀_levels_[binding_eV,kinetic_eV,electrons,make-up]": [[9.8, 32.8, 2, "78% C 2p"], [10.5, 51.1, 2, "45% O 2p, 37% C 2p"], [10.7, 68.4, 2, "95% O 2p"], [11.0, 63.9, 2, "99% O 2p"], [13.2, 34.4, 2, "47% C 2p, 27% In 5s"], [13.6, 36.0, 2, "46% C 2p, 28% H 1s"], [14.0, 28.0, 8, "57% C 2p, 36% H 1s"], [14.3, 34.3, 2, "49% C 2p, 31% H 1s"], [15.8, 36.7, 2, "52% C 2p, 33% O 2p"], [16.0, 54.0, 4, "52% O 2p, 26% C 2p"], [18.2, 55.8, 2, "34% O 2p"], [21.7, 50.0, 2, "41% C 2s, 34% H 1s"], [21.8, 42.7, 2, "46% C 2s, 36% H 1s"], [23.9, 96.1, 2, "67% In 4d"], [24.1, 116.8, 6, "95% In 4d"], [24.2, 75.2, 2, "46% In 4d, 26% C 2s"], [24.4, 89.6, 2, "66% In 4d"], [29.9, 78.1, 2, "67% O 2s, 28% C 2p"], [32.9, 67.0, 2, "52% O 2s, 25% C 2s"], [84.8, 89.8, 6, "100% In 4p", "DFT's"], [127.9, 60.5, 2, "99% In 4s", "DFT's"], [280.3, 435.5, 8, "99% C 1s", "DFT's"], [522.6, 793.8, 4, "100% O 1s", "DFT's"]], "BEB_cross_section_Å²": {"10 eV": 0.0257, "12 eV": 0.595, "15 eV": 2.15, "20 eV": 6.09, "30 eV": 11.9, "50 eV": 17.2, "70 eV": 18.6, "100 eV": 18.5, "200 eV": 15.2, "500 eV": 9.29, "1000 eV": 5.73}, "its_peak": {"eV": 80, "Å²": 18.7}, "BEB_rate_coefficient_for_Maxwellian_electrons_m³_per_s": {"kT = 2 eV": 3.5e-16, "kT = 3 eV": 3.1e-15, "kT = 5 eV": 2.2e-14, "kT = 10 eV": 1.2e-13}, "agreement": "Its first level, at 9.80 eV, is 1% above ωB97M-V's vertical ionisation energy without its spin–orbit shift. Its peak is 14% above that on Hartree–Fock's levels, and its rate at kT = 3 eV is 35% above theirs."}, "in_ωB97M-V": {"dipole_moment_D": 0.42, "mean_polarisability_Å³": 13.5}, "atoms_in_ωB97X-D3(BJ)_Å": "In 0.000 0.000 0.000; C 1.140 -0.033 -1.792; H 1.899 0.764 -1.758; H 0.475 0.162 -2.646; H 1.651 -0.994 -1.949; C -0.189 -1.006 1.861; H 0.717 -0.872 2.472; H -1.047 -0.592 2.410; H -0.349 -2.085 1.717; O -0.565 2.136 0.356; C -1.726 1.922 -0.114; C -2.744 3.031 -0.145; O -2.036 0.763 -0.533; H -2.250 4.010 -0.182; H -3.338 2.976 0.781; H -3.426 2.901 -0.996", "run_times": ["ωB97X-D3(BJ) relaxations of a neutral species, with its vibrations, and its single points in four functionals and with spin–orbit coupling, and its ions at that structure, its Hartree–Fock orbitals and its dipole in small fields, in PySCF (16 atoms): 990 s on 8 vCPUs (AMD EPYC).", "ωB97X-D3(BJ) single points of a neutral and its cation, with the neutral's Hartree–Fock orbitals and G0W0 levels, in PySCF (16 atoms): 60 s on 8 vCPUs (AMD EPYC)."]}